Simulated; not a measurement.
{"formula": "Cu2HgSnSe4", "space_group": "I-42m", "property": "Mössbauer parameters", "of": {"nucleus": "119Sn"}, "method": {"name": "r²SCAN", "program": "dft", "known_error": "In our tests its isomer shifts missed 27 measured ones by 0.12 mm/s on average, and its splittings were typically a quarter off, and too large for tin(II)."}, "notes": ["The parameters are for atoms at rest. The splitting has the sign of eQVzz, for the excited nucleus's tabulated quadrupole moment Q of −132 mb (Stone, IAEA, INDC(NDS)-0833, 2021).", "The isomer shift is against CaSnO₃ or SnO₂, from the density at the nucleus by a straight line that is fitted to measured shifts. How well it ranks similar crystals hasn't been tested.", "Spin–orbit coupling is left out, which can move the gradients at and beside Hg and Sn. In our tests it moved some heavy elements' by next to nothing, and Bi's in Bi₂Se₃ by over half.", "The remaining notes are on the crystal's structure and ground state.", "r²SCAN puts Cu's and Ag's filled d levels too high, so such a compound's gap is typically 0.6 to 1.1 eV too narrow, and can close."], "values": {"sites": {"Sn": {"isomer_shift_mm_per_s": 1.93, "quadrupole_splitting_mm_per_s": 0.16, "Vzz_1e21_V_per_m2": -1.92, "asymmetry": 0, "Vzz_axis": "along c"}}}, "structure": {"cell": {"a": 5.865, "c": 11.481}, "sites": [["Cu", "4d", 0, 0.5, 0.25], ["Hg", "2a", 0, 0, 0], ["Sn", "2b", 0, 0, 0.5], ["Se", "8i", 0.2426, 0.2426, 0.3582]], "relaxed_in": "r²SCAN", "starting_structure": "a measured one from the Crystallography Open Database"}, "ground_state": {"method": "r²SCAN", "program": "dft", "energy_above_hull_meV_per_atom": 0, "magnetic_order": "none"}, "notes_on_the_results": {"notes": ["By Löwdin's projections, Sn's valence shell holds 1.35 s and 2.02 p electrons, of which the p orbital along the axis of Vzz holds 0.67 electrons, and the two across it 0.67 each on average. These counts move charge from anions to cations, so they compare only between sites with like neighbours, and to about 0.03 electron. So small an imbalance says little about the gradient. In a few test crystals an s electron was worth about +3.6 mm/s of shift, and a p electron −0.4."]}, "run_times": {"this_property": ["r²SCAN single point with electric field gradients (8 atoms, 2,025 k-points): 32 s on 16 vCPUs (Intel Xeon).", "r²SCAN single point with electric field gradients (8 atoms, 972 k-points): 52 s on 4 vCPUs (Intel Xeon).", "r²SCAN single point (8 atoms, 432 k-points): 31 s on 4 vCPUs (AMD EPYC).", "Together these used 14 vCPU-minutes."]}}